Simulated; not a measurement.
{"formula": "Sr2Hf3O8", "space_group": "C2/m", "property": "surface energy and band edges", "of": {"face": "(3 1 -1)", "termination": "2 O, with Hf at 0.39 Å beneath it as cut"}, "method": {"name": "r²SCAN on a slab, with HSE06 for the band edges that are marked so", "program": "dft", "known_error": "In our tests on ten faces, ionisation energies were on average 0.4 eV off in HSE06 and 0.8 in r²SCAN, and up to 1.1 and 1.7 too low (MgO), and seven faces' affinities 0.3 and 0.4 eV off on average, and up to 0.9 and 1.2; the surface energy is untested."}, "notes": ["The band edges are the crystal's own, and leave out the face's states in the gap.", "The cut breaks 6.5 Hf–O (2.08 to 2.21 Å) and 6.5 Sr–O (2.47 to 2.63 Å) bonds per nm², for the two new faces together.", "The slab is bare and stoichiometric. A learned potential (PET-OMat) chose its cut and starting positions, from which r²SCAN relaxed it, with its middle held. A reconstruction may have been missed.", "The values leave out spin–orbit coupling.", "The remaining notes are on the crystal's structure and ground state.", "The gap in r²SCAN is typically 20 to 30% too narrow, by our tests."], "values": {"surface_energy_J_per_m2": 0.9, "ionisation_energy_eV": 6.56, "electron_affinity_eV": 1.71, "ionisation_energy_hse06_eV": 7.3, "electron_affinity_hse06_eV": 1.35, "gap_at_face_eV": 4.53, "filled_surface_states_above_valence_top_eV": 0.33, "tensile_surface_stress_averaged_over_directions_N_per_m": 0.5, "outer_atoms_move_out_from_slab_middle_A": {"O": -0.06}}, "structure": {"cell": {"a": 11.859, "b": 6.515, "c": 5.451, "beta": 110.71}, "sites": [["Sr", "4i", 0.2798, 0, 0.8409], ["Hf", "2a", 0, 0, 0], ["Hf", "4h", 0, 0.2629, 0.5], ["O", "4i", 0.0961, 0, 0.4071], ["O", "4i", 0.3969, 0, 0.5445], ["O", "8j", 0.1027, 0.2169, 0.8912]], "relaxed_in": "r²SCAN", "starting_structure": "a calculated one from the Alexandria database", "slab": {"atoms": 78, "thickness_A": 19.2, "surface_cell": {"a": 7.25, "b": 8.5, "gamma": 87.3}}}, "ground_state": {"method": "r²SCAN", "program": "dft", "energy_above_hull_meV_per_atom": 69, "magnetic_order": "none"}, "run_times": {"this_property": ["The learned potential PET-OMat, first guess at the structure, which DFT may not use (13 atoms): 7 s on 4 vCPUs (Intel Xeon).", "The learned potential PET-OMat, screening and relaxations of candidate slabs, 3 runs (at most 128 atoms): from 46 s (1 face) to 5.0 min (16 faces) on 16 vCPUs (Intel Xeon), summing to 7.1 min.", "r²SCAN relaxation in a fixed cell, 2 runs (cell with vacuum, 5 steps): 55 s (26 atoms, 9 k-points) and 60 s (52 atoms, 6 k-points) on 4 vCPUs.", "r²SCAN relaxation in a fixed cell, 4 runs (cell with vacuum): from 12 s (26 atoms, 9 k-points, 5 steps) to 42 s (78 atoms, 6 k-points, 6 steps) on 16 vCPUs (AMD EPYC), summing to 93 s.", "r²SCAN single point, 8 runs: from 7 s (13 atoms, 60 k-points) to 79 s (52 atoms, 9 k-points, cell with vacuum) on 4 vCPUs, summing to 3.4 min.", "r²SCAN single point, 4 runs (cell with vacuum): from 14 s (39 atoms, 16 k-points) to 34 s (78 atoms, 9 k-points) on 16 vCPUs (AMD EPYC), summing to 80 s.", "r²SCAN single point with band energies, 3 runs (cell with vacuum): from 35 s (39 atoms, 16 k-points, bands at 22 k-points) to 77 s (78 atoms, 9 k-points, bands at 20 k-points) on 16 vCPUs (AMD EPYC), summing to 2.5 min.", "r²SCAN single point with band energies, 2 runs (13 atoms, bands at 1 k-point): 4 s (30 k-points) and 6 s (48 k-points) on 4 vCPUs (AMD EPYC).", "HSE06 single point with band energies (13 atoms, 30 k-points, bands at 5 k-points): 17 s on 16 vCPUs (AMD EPYC).", "HSE06 single point, 3 runs (cell with vacuum): from 25 s (26 atoms, 6 k-points) to 88 s (52 atoms, 4 k-points) on 16 vCPUs (AMD EPYC), summing to 2.3 min.", "Together these used 4.4 vCPU-hours.", "These runs were for 3 cuts of its faces together."]}}